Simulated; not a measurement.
{"formula": "Y4Ir2Zn", "space_group": "R-3m", "property": "Mössbauer parameters", "of": {"nucleus": "193Ir"}, "method": {"name": "r²SCAN", "program": "dft", "known_error": "These runs use's own PAW data, which differ from the ground state's."}, "notes": ["Spin–orbit coupling is left out, which can move the gradients at and beside Ir. In our tests it moved some heavy elements' by next to nothing, and Bi's in Bi₂Se₃ by over half."], "values": {"sites": {"Ir": {"isomer_shift_mm_per_s": 2.21, "quadrupole_splitting_mm_per_s": 0.02}}}, "structure": {"cell": {"a": 4.867, "c": 23.567}, "sites": [["Y", "6c", 0, 0, 0.1281], ["Y", "6c", 0, 0, 0.3789], ["Ir", "6c", 0, 0, 0.2517], ["Zn", "3a", 0, 0, 0]], "relaxed_in": "r²SCAN", "starting_structure": "a calculated one from the Alexandria database"}, "ground_state": {"method": "r²SCAN", "program": "dft", "energy_above_hull_meV_per_atom": 34, "magnetic_order": "none"}, "notes_on_the_results": {"notes": ["The parameters are for atoms at rest. Velocities are for the γ ray of 73 keV. The splitting has the sign of eQVzz, for the ground level's tabulated quadrupole moment Q of +751 mb (Stone, IAEA, INDC(NDS)-0833, 2021).", "At Ir, a coarser mesh of k-points changes the quadrupole splitting by 0.01 mm/s.", "So its gradient, in 10²¹ V/m², isn't given as a value: Vzz = +0.144 along c (towards a neighbouring Y) and η = 0.", "By Löwdin's projections in the DFT code, Ir's d orbitals hold 8.17 electrons, and dxy + dx²−y² − (dxz + dyz)/2 − dz² is +0.01, with z along the axis of Vzz. These counts move charge from anions to cations, so they compare only between sites with like neighbours, and to about 0.03 electron. A positive imbalance makes Vzz more positive, but uneven p orbitals, which aren't counted, often outweigh it.", "The isomer shift is against Ir metal, from the density at the nucleus by a straight line that is fitted to the measured shifts of 7 sites. So few sites make the known error itself unsure, and five of them are complex ions, which we calculated in salts of our own choice."]}, "run_times": {"this_property": ["r²SCAN single point with electric field gradients (7 atoms, 2,916 k-points): 2.1 min on 4 vCPUs (Intel Xeon).", "r²SCAN single point with electric field gradients on a coarser k-mesh as a check (7 atoms, 1,323 k-points): 75 s on 4 vCPUs (Intel Xeon).", "r²SCAN single point (7 atoms, 500 k-points): 14 s on 4 vCPUs (AMD EPYC).", "Together these used 14 vCPU-minutes."]}}